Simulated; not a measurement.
{"formula": "Sr3CaMg2", "space_group": "P4/mmm", "property": "electric field gradients and quadrupole couplings", "method": {"name": "r²SCAN", "program": "dft", "known_error": "In our tests on 74 crystals, 83 quadrupole couplings of various elements lay typically 10% from the measured ones, and within 25% four times in five, though small ones can be far off."}, "notes": ["The gradients are for atoms at rest. Vzz is the tensor's principal value of largest size. A coupling is the size of eQVzz/h, for the isotope's tabulated quadrupole moment Q (Stone, IAEA, INDC(NDS)-0833, 2021). A site's number counts its element's sites in the structure's order."], "caution": "Some of these results are doubtful; see the notes after them.", "structure": {"cell": {"a": 4.189, "c": 14.115}, "sites": [["Sr", "1a", 0, 0, 0], ["Sr", "2g", 0, 0, 0.297], ["Ca", "1d", 0.5, 0.5, 0.5], ["Mg", "2h", 0.5, 0.5, 0.1498]], "relaxed_in": "r²SCAN", "starting_structure": "a calculated one from the Alexandria database"}, "values": {"sites": {"Sr1": {"Vzz_1e21_V_per_m2": -0.08, "asymmetry": 0.0, "isotope": "87Sr", "quadrupole_coupling_size_MHz": 0.606, "highest_NQR_line_MHz": 0.101}, "Sr2": {"Vzz_1e21_V_per_m2": -0.26, "asymmetry": 0.0, "isotope": "87Sr", "quadrupole_coupling_size_MHz": 1.92, "highest_NQR_line_MHz": 0.32}, "Ca": {"Vzz_1e21_V_per_m2": 0.06, "asymmetry": 0.0, "isotope": "43Ca", "quadrupole_coupling_size_MHz": 0.055, "highest_NQR_line_MHz": 0.012}, "Mg": {"Vzz_1e21_V_per_m2": 0.04, "asymmetry": 0.0, "Vzz_axis": "along c", "isotope": "25Mg", "quadrupole_coupling_size_MHz": 0.201, "highest_NQR_line_MHz": 0.06}}}, "ground_state": {"method": "r²SCAN", "program": "dft", "energy_above_hull_meV_per_atom": 41, "magnetic_order": "none"}, "notes_on_the_results": {"notes": ["At Mg, a coarser mesh of k-points changes the gradient by 30%.", "At Sr1, Sr2 and Ca, a coarser mesh of k-points may change the gradient by up to a quarter, or by 0.04 × 10²¹ V/m² where it is small."]}, "run_times": {"this_property": ["r²SCAN single point with electric field gradients (6 atoms, 1,568 k-points): 8 s on 16 vCPUs (AMD EPYC).", "r²SCAN single point with electric field gradients (6 atoms, 726 k-points): 15 s on 4 vCPUs (AMD EPYC).", "Together these used 3.1 vCPU-minutes."]}}